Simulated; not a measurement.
{"formula": "CoInF5", "space_group": "C2/c", "property": "effective masses", "method": {"name": "r²SCAN+U without spin–orbit coupling or phonons, as the bare bands' conductivity masses, averaged over each edge's carriers at 300 K", "program": "The DFT code and BoltzTraP2 26.3.1"}, "notes": ["A carrier's mass is the harmonic mean over directions.", "The distance to the next band is the least at one k-point, among the states within 0.1 eV of the edge.", "The masses are averaged over magnetic domains.", "Spin–orbit coupling on its heavy atoms can change the masses markedly.", "The moments are held in their order, which a real crystal may have lost at 300 K. Another order, even of nearly the same energy, can halve or double a heavy mass.", "Values are capped at 50 mₑ. A heavier mass is only rough, and the interpolation's noise can make it far too light.", "These masses can depend strongly on the U, and with the same U two codes differed by a quarter in one of our tests. Real carriers in such a crystal may hop as small polarons, which are left out.", "The remaining notes are on the crystal's structure and ground state.", "In our tests on five chlorides and bromides, the gap in r²SCAN with a U was up to 1.5 eV too narrow. We have tested no fluoride, whose gap may be several eV too narrow.", "r²SCAN+U can choose the wrong magnetic order, or give one to a crystal that really has none."], "caution": "Some of these results are doubtful; see the notes after them.", "values": {"electron_mass_mₑ": 0.53, "electron_masses_by_direction_mₑ": {"at 4° from c": 0.51, "at 4° from the normal to the bc plane": 0.52, "along b": 0.55}, "electron_density_of_states_mass_mₑ": 0.52, "effective_density_of_conduction_states_at_300_K_per_cm3": 9.4e+18, "distance_to_the_next_conduction_band_of_its_spin_eV": 1.03, "hole_mass_mₑ": "over 50", "hole_masses_by_direction_mₑ": {"at 6° from the normal to the bc plane": 45, "along b": "over 50", "at 6° from c": "over 50"}, "hole_density_of_states_mass_mₑ": 20, "effective_density_of_valence_states_at_300_K_per_cm3": 2.2e+21, "distance_to_the_next_valence_band_of_its_spin_eV": 0.0}, "structure": {"cell": {"a": 8.71, "b": 6.543, "c": 7.299, "beta": 113.6}, "sites": [["Co", "4a", 0, 0, 0], ["In", "4e", 0, 0.4513, 0.25], ["F", "4e", 0, 0.1237, 0.25], ["F", "8f", 0.015, 0.3152, 0.9618], ["F", "8f", 0.2469, 0.0408, 0.6348]], "relaxed_in": "r²SCAN+U (U = 2.3 eV on Co)", "starting_structure": "a calculated one from the Alexandria database"}, "ground_state": {"method": "r²SCAN+U", "program": "dft", "energy_above_hull_meV_per_atom": 32, "magnetic_order": "antiferromagnetic"}, "notes_on_the_results": {"notes": ["Holes: 45.1 mₑ at 6° from the normal to the bc plane, 82 along b and 97 at 6° from c, with a harmonic mean of 67. Their density-of-states mass, with all bands and valleys, is 19.6 mₑ. At the edge's own wavevector, the next band of its spin lies 0.05 eV lower. Among the states within 0.1 eV of the edge, that vertical distance falls to zero.", "The magnetic cell is twice as large as the crystal's primitive cell. That folds the bands, so the next band can be the same one, brought from another wavevector."], "on_the_method": {"known_error": "We have no test on magnets or on bands as narrow as its holes', whose masses depend strongly on the functional and the U, and whose real carriers often hop as small polarons."}}, "run_times": {"this_property": ["r²SCAN+U single point with band energies, 5 runs (28 atoms, 128 k-points, spin-polarised): from 68 s (bands at 134 k-points) to 2.0 min (bands at 82 k-points) on 16 vCPUs, summing to 8.1 min.", "BoltzTraP2, band interpolation and Boltzmann transport (28 atoms, 10 bands, 387 irreducible k-points): 7 s on 4 vCPUs (AMD EPYC).", "Together these used 2.2 vCPU-hours."]}}